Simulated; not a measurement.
{"formula": "Rb2SrCaF6", "space_group": "P2_1/c", "property": "electric field gradients and quadrupole couplings", "method": {"name": "r²SCAN", "program": "dft", "known_error": "In our tests on 74 crystals, 83 quadrupole couplings of various elements lay typically 10% from the measured ones, and within 25% four times in five, though small ones can be far off."}, "notes": ["The gradients are for atoms at rest. Vzz is the tensor's principal value of largest size. A coupling is the size of eQVzz/h, for the isotope's tabulated quadrupole moment Q (Stone, IAEA, INDC(NDS)-0833, 2021). A site's number counts its element's sites in the structure's order.", "The remaining notes are on the crystal's structure and ground state.", "The gap of a halide in r²SCAN is typically 25 to 35% too narrow, by our tests."], "structure": {"cell": {"a": 6.411, "b": 6.457, "c": 11.106, "beta": 125.1}, "sites": [["Rb", "4e", 0.2577, 0.0316, 0.7504], ["Sr", "2a", 0, 0, 0], ["Ca", "2d", 0.5, 0, 0.5], ["F", "4e", 0.1888, 0.02, 0.2582], ["F", "4e", 0.2593, 0.7075, 0.0363], ["F", "4e", 0.3314, 0.2226, 0.0375]], "relaxed_in": "r²SCAN", "starting_structure": "a calculated one from the Alexandria database"}, "values": {"sites": {"Rb": {"Vzz_1e21_V_per_m2": -2.44, "asymmetry": 0.57, "Vzz_axis": "at 46° to its shortest bond (to F)", "isotope": "87Rb", "quadrupole_coupling_size_MHz": 7.87, "highest_NQR_line_MHz": 4.14}, "Sr": {"Vzz_1e21_V_per_m2": 0.84, "asymmetry": 0.14, "isotope": "87Sr", "quadrupole_coupling_size_MHz": 6.2, "highest_NQR_line_MHz": 1.03}, "Ca": {"Vzz_1e21_V_per_m2": 0.28, "asymmetry": 0.23, "isotope": "43Ca", "quadrupole_coupling_size_MHz": 0.273, "highest_NQR_line_MHz": 0.058}, "F1": {"Vzz_1e21_V_per_m2": 0.35, "asymmetry": 0.63}, "F2": {"Vzz_1e21_V_per_m2": -0.43, "asymmetry": 0.5}, "F3": {"Vzz_1e21_V_per_m2": -0.43, "asymmetry": 0.49}}}, "ground_state": {"method": "r²SCAN", "program": "dft", "energy_above_hull_meV_per_atom": 24, "magnetic_order": "none"}, "run_times": {"this_property": ["r²SCAN single point with electric field gradients (20 atoms, 96 k-points): 18 s on 16 vCPUs (Intel Xeon)."]}}